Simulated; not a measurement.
{"formula": "PdTe2", "space_group": "Pnnm", "property": "plasma frequency and Fermi velocity", "method": {"name": "r²SCAN+rVV10", "program": "The DFT code and BoltzTraP2 26.3.1", "known_error": "In our tests on 28 metals, its plasma frequencies missed the measured ones by 13% in the median and were mostly too high, most of all in the magnets Fe and FeSn, at 1.7 and 2.6 times the measured."}, "notes": ["BoltzTraP2 interpolated the bands from 1512 irreducible k-points. The sums over the Fermi surface are at 300 K, without spin–orbit coupling. The plasma frequency is Drude's, unscreened. All electrons are taken to have one mean free path λ, which isn't calculated. Correlations that make electrons heavier are left out."], "structure": {"cell": {"a": 5.493, "b": 6.752, "c": 4.123}, "sites": [["Pd", "2a", 0, 0, 0], ["Te", "4g", 0.2103, 0.3727, 0]], "relaxed_in": "r²SCAN+rVV10", "starting_structure": "a calculated one from the Alexandria database"}, "values": {"plasma_frequency_eV": 4.16, "rms_fermi_velocity_1e5_m_per_s": 5.9, "resistivity_times_mean_free_path_1e-16_ohm_m2": 17.8, "lowest_plasma_frequency_eV": 3.6, "highest_plasma_frequency_eV": 4.55, "resistivity_times_mean_free_path_along_best_axis_1e-16_ohm_m2": 14.4, "resistivity_times_mean_free_path_along_worst_axis_1e-16_ohm_m2": 23.7}, "measured": ["Measured on Te2Pd (P-3m1): plasma energy 4.5 eV (roughly, in the basal plane, at a low temperature, from the optical conductivity's spectral weight, on a single crystal)."], "ground_state": {"method": "r²SCAN+rVV10", "program": "dft", "energy_above_hull_meV_per_atom": 62, "magnetic_order": "none"}, "notes_on_the_results": {"notes": ["The plasma frequency is 4.55 eV along b, 4.27 along c and 3.60 along a, with a root mean square of 4.16. On their own k-mesh, these sums have 0.49 states per eV and atom at the Fermi level.", "The resistivity times λ is 14.4 × 10⁻¹⁶ Ω m² along b, 17.4 along c and 23.7 along a, with a harmonic mean of 17.8.", "The remaining notes are on the crystal's structure and ground state.", "The crystal lies 62 meV per atom above another structure of this formula, a measured one (COD 2004955) in space group P-3m1."]}, "run_times": {"this_property": ["r²SCAN+rVV10 single point with band energies (6 atoms, 280 k-points, bands at 96 k-points): 16 s on 4 vCPUs (AMD EPYC).", "r²SCAN+rVV10 single point with band energies, 6 runs (6 atoms, 280 k-points): from 7 s (bands at 236 k-points) to 20 s (bands at 1,512 k-points) on 16 vCPUs (AMD EPYC), summing to 68 s.", "BoltzTraP2, band interpolation and Boltzmann transport, 4 runs (6 atoms, 4 bands): from 5 s (96 irreducible k-points) to 16 s (1,512 irreducible k-points) on 4 vCPUs (AMD EPYC), summing to 35 s.", "Together these used 22 vCPU-minutes."]}}